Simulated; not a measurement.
{"formula": "Ca3Al3SbSi2O14", "space_group": "P321", "property": "surface energy and band edges", "of": {"face": "(2 0 -2 1)", "terminations": ["O, with 2 O at 0.22 Å, O at 0.41 Å, CaSi at 0.89 Å, CaAl2SbO5 (out of CaAl2SbO6) at 1.27 Å and CaSi at 1.67 Å beneath it as cut", "O (out of CaAl2SbO6), with Al at 1.50 Å beneath it as cut"]}, "method": {"name": "r²SCAN on a slab", "program": "dft"}, "notes": ["The cut isn't flat, but goes round some atoms.", "The cut breaks 11.4 Ca–O (2.38 to 2.85 Å), 3.1 Al–O (1.77 Å) and 3.1 Sb–O (1.97 Å) bonds per nm², for the two new faces together.", "The slab's two sides differ, so its energy and stress are their means, and any pair of numbers is in the order of the terminations.", "The slab is bare and stoichiometric. A learned potential (PET-OMat) chose its cut.", "The values leave out spin–orbit coupling.", "The remaining notes are on the crystal's structure and ground state.", "The gap in r²SCAN is typically 20 to 30% too narrow, by our tests."], "caution": "Some of these results are doubtful; see the notes after them.", "structure": {"cell": {"a": 8.019, "c": 4.92}, "sites": [["Ca", "3e", 0.4254, 0, 0], ["Al", "3f", 0.7441, 0, 0.5], ["Sb", "1a", 0, 0, 0], ["Si", "2d", "1/3", "2/3", 0.4586], ["O", "2d", "1/3", "2/3", 0.7836], ["O", "6g", 0.0928, 0.227, 0.7608], ["O", "6g", 0.1562, 0.6849, 0.323]], "relaxed_in": "r²SCAN", "starting_structure": "a calculated one from the Materials Cloud three-dimensional crystals database, as copied in the data set Massive Atomic Diversity", "slab": {"atoms": 138, "thickness_A": 17.0, "surface_cell": {"a": 8.02, "b": 12.69, "gamma": 108.4}}}, "values": {"mean_surface_energy_J_per_m2": null, "ionisation_energy_eV": null, "electron_affinity_eV": null}, "ground_state": {"method": "r²SCAN", "program": "dft", "energy_above_hull_meV_per_atom": 3, "magnetic_order": "none"}, "notes_on_the_results": {"notes": ["As cut, the slab has an electric field inside, from a polar cut or from charge that passes between its sides, and it wasn't relaxed. Another termination of this face needn't have one. Such a field tilts a slab's levels, and makes its energy depend on its thickness. So its figures are unreliable, and none is given as a value."], "on_the_method": {"known_error": "None applies, since it gives no value."}}, "run_times": {"this_property": ["The learned potential PET-OMat, first guess at the structure, which DFT may not use (23 atoms): 11 s on 4 vCPUs (Intel Xeon).", "The learned potential PET-OMat, screening and relaxations of candidate slabs, 5 runs (at most 128 atoms): from 95 s (1 face) to 9.8 min (13 faces) on 16 vCPUs, summing to 19 min.", "r²SCAN relaxation in a fixed cell (46 atoms, 8 k-points, cell with vacuum, 7 steps): 73 s on 4 vCPUs (Intel Xeon 6975P-C).", "r²SCAN relaxation in a fixed cell, 3 runs (cell with vacuum): from 50 s (69 atoms, 8 k-points, 7 steps) to 2.2 min (138 atoms, 4 k-points, 8 steps) on 16 vCPUs (AMD EPYC), summing to 4.6 min.", "r²SCAN single point, 10 runs: from 21 s (23 atoms, 72 k-points) to 4.9 min (23 atoms, 714 k-points) on 4 vCPUs, summing to 17 min.", "r²SCAN single point, 19 runs: from 38 s (69 atoms, 15 k-points, cell with vacuum) to 8.4 min (138 atoms, 36 k-points, cell with vacuum) on 16 vCPUs (AMD EPYC), summing to 72 min.", "r²SCAN single point with band energies, 2 runs (cell with vacuum): 1.9 min (69 atoms, 15 k-points, bands at 22 k-points) and 4.3 min (138 atoms, 9 k-points, bands at 14 k-points) on 16 vCPUs (AMD EPYC).", "r²SCAN single point with band energies, 2 runs (23 atoms, 36 k-points, bands at 1 k-point): 14 s each on 4 vCPUs (AMD EPYC).", "HSE06 single point with band energies (23 atoms, 36 k-points, bands at 3 k-points): 38 s on 16 vCPUs (Intel Xeon).", "HSE06 single point (46 atoms, 6 k-points, cell with vacuum): 10 min on 16 vCPUs (AMD EPYC).", "Together these used 31 vCPU-hours.", "These runs were for 8 cuts of its faces together."]}}